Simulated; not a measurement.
{"formula": "LiNb3O8", "space_group": "C2/c", "property": "Seebeck coefficient against doping and temperature", "of": {"carriers": "electrons"}, "method": {"name": "Boltzmann equation at a constant relaxation time, on r²SCAN's bands with spin–orbit coupling", "program": "The DFT code and BoltzTraP2 26.3.1", "known_error": "In our only tests with gaps over 1 eV in r²SCAN, on three oxides and TiCoSb, whose gaps reach 2.2 eV, it fell short of all 14 measured coefficients, typically by a third."}, "notes": ["BoltzTraP2 interpolated the bands from 175 k-points that symmetry leaves distinct, and misses further points near the edges by about 1 meV.", "Each mass is that of one parabolic band with as many electrons and the same conductivity or Seebeck coefficient.", "The values without an axis are for grains of all orientations side by side. In so low a symmetry the axes are the conductivity's principal ones, which are found anew at each doping and temperature.", "While one sign of carrier conducts, the coefficient depends on how the relaxation time changes with energy, and not on its length. The second set of values has scattering in proportion to the density of states, which in doped crystals missed measurements by more, nearly always falling short, and sometimes had the wrong sign.", "The highest power factor is sought among the dopings of 10¹⁷ to 10²¹ per cm³ that give the coefficient the carriers' own sign, and leave the Fermi level within 0.5 eV of the gap.", "Doping only moves the Fermi level in the static crystal's bands, which is crude at 10²¹ per cm³. Phonon drag and polarons are left out, and whether the crystal can be so doped or so heated isn't calculated.", "The remaining notes are on the crystal's structure and ground state.", "In a wide-gap oxide of Ti, V, Nb, Ta, Mo or W, the gap in r²SCAN is typically 0 to 15% below the measured edge of absorption, by our tests."], "values": {"net_doping_per_cm3": [1e+18, 1e+19, 1e+20, 1e+21], "seebeck_coefficient_microvolt_per_K": {"300 K": [-620, -422, -230, -71], "600 K": [-700, -502, -305, -118], "900 K": [-740, -542, -344, -150]}, "seebeck_coefficient_with_scattering_by_density_of_states_microvolt_per_K": {"300 K": [-568, -370, -183, -40], "600 K": [-651, -453, -257, -75], "900 K": [-694, -496, -298, -106]}, "seebeck_coefficient_by_axis_microvolt_per_K": {"best conducting": {"300 K": [-620, -422, -230, -71], "600 K": [-698, -500, -303, -116], "900 K": [-736, -538, -340, -145]}, "second": {"300 K": [-622, -424, -232, -76], "600 K": [-705, -506, -310, -123], "900 K": [-742, -544, -346, -150]}, "third": {"300 K": [-620, -422, -229, -64], "600 K": [-698, -500, -303, -120], "900 K": [-746, -548, -351, -163]}}, "conductivity_over_relaxation_time_1e18_per_ohm_m_s": {"300 K": [0.017, 0.17, 1.7, 15], "600 K": [0.015, 0.15, 1.5, 13], "900 K": [0.012, 0.12, 1.2, 11]}, "conductivity_over_relaxation_time_by_axis_1e18_per_ohm_m_s": {"best conducting": {"300 K": [0.028, 0.28, 2.8, 25], "600 K": [0.024, 0.24, 2.4, 21], "900 K": [0.02, 0.2, 1.9, 17]}, "second": {"300 K": [0.013, 0.13, 1.3, 12], "600 K": [0.011, 0.11, 1.1, 10], "900 K": [0.0095, 0.094, 0.93, 8.2]}, "third": {"300 K": [0.012, 0.12, 1.1, 9.7], "600 K": [0.0099, 0.099, 0.97, 8.2], "900 K": [0.0081, 0.081, 0.8, 7.0]}}, "fermi_level_above_the_conduction_band_bottom_eV": {"300 K": [-0.12, -0.06, 0.0, 0.12], "600 K": [-0.3, -0.18, -0.06, 0.1], "900 K": [-0.51, -0.33, -0.15, 0.06]}, "conductivity_mass_in_electron_masses": {"300 K": [1.6, 1.6, 1.6, 1.8], "600 K": [1.8, 1.9, 1.9, 2.2], "900 K": [2.3, 2.3, 2.3, 2.7]}, "seebeck_mass_in_electron_masses": {"300 K": [2.7, 2.7, 2.7, 2.4], "600 K": [2.5, 2.5, 2.5, 2.2], "900 K": [2.2, 2.2, 2.2, 2.0]}, "highest_power_factor_over_relaxation_time_1e10_W_per_m_K2_s": {"300 K": 11, "600 K": 21, "900 K": 25}, "doping_at_that_power_factor_per_cm3": {"300 K": 3e+20, "600 K": 5e+20, "900 K": 7e+20}, "seebeck_coefficient_at_that_power_factor_microvolt_per_K": {"300 K": -146, "600 K": -172, "900 K": -185}, "gap_of_these_bands_eV": 3.37}, "structure": {"cell": {"a": 9.47, "b": 11.601, "c": 5.021, "beta": 90.96}, "sites": [["Li", "4e", 0, 0.1607, 0.25], ["Nb", "4e", 0, 0.6622, 0.25], ["Nb", "8f", 0.237, 0.0908, 0.7494], ["O", "8f", 0.1154, 0.197, 0.6016], ["O", "8f", 0.1182, 0.3202, 0.074], ["O", "8f", 0.1311, 0.4363, 0.5779], ["O", "8f", 0.1469, 0.0493, 0.0656]], "relaxed_in": "r²SCAN", "starting_structure": "a guess, made by putting other elements into another crystal's structure, and relaxing or resizing it with learned potentials"}, "ground_state": {"method": "r²SCAN", "program": "dft", "energy_above_hull_meV_per_atom": 0, "magnetic_order": "none"}, "notes_on_the_results": {"notes": ["The bands have a gap of 3.37 eV, against a gap of 3.37 eV without spin–orbit coupling.", "Within 0.3 eV of their bottom, the conduction bands have minima at a point near k = (0.08, 0, −0.25) (2 valleys) and at Γ (one valley, 0.21 eV higher). Here k is in the reciprocal axes of the conventional cell. Valleys with a barrier of under 15 meV between them count as one."]}, "run_times": {"this_property": ["r²SCAN+SOC single point with band energies, 3 runs (24 atoms, 36 k-points): from 16 s (bands at 12 k-points) to 87 s (bands at 151 k-points) on 16 vCPUs (AMD EPYC), summing to 2.2 min.", "BoltzTraP2, band interpolation and Boltzmann transport (24 atoms, 24 bands, 175 irreducible k-points): 8 s on 4 vCPUs (AMD EPYC).", "BoltzTraP2, band interpolation and search for valleys (24 atoms, 24 bands, 175 irreducible k-points): 3 s on 4 vCPUs (AMD EPYC).", "Together these used 36 vCPU-minutes."]}}